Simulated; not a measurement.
{"formula": "CuTa4S8", "space_group": "P-1", "property": "band gap", "method": {"name": "HSE06, without phonons or spin–orbit coupling, but for the values that name the coupling", "program": "dft", "known_error": "In our tests HSE06 closed several narrow gaps, of up to 0.3 eV, and an optical one of 0.75 eV. A zero can also be false where the real crystal has a lower symmetry."}, "notes": ["The calculation keeps the crystal's symmetry, so it could miss a gap that needs orbitals or charges to order, or atoms to pair."], "values": {"band_gap_eV": 0.0, "band_gap_with_spin_orbit_eV": 0.0}, "structure": {"cell": {"a": 5.771, "b": 6.672, "c": 12.645, "alpha": 97.56, "beta": 94.48, "gamma": 90}, "sites": [["Cu", "2i", 0.1706, 0.2591, 0.0362], ["Ta", "2i", 0.216, 0.3146, 0.2589], ["Ta", "2i", 0.2173, 0.8149, 0.2597], ["Ta", "2i", 0.3, 0.4394, 0.7408], ["Ta", "2i", 0.2999, 0.9312, 0.7409], ["S", "2i", 0.0999, 0.655, 0.6191], ["S", "2i", 0.1038, 0.1555, 0.6216], ["S", "2i", 0.1434, 0.2155, 0.8621], ["S", "2i", 0.1502, 0.7165, 0.8662], ["S", "2i", 0.3553, 0.027, 0.1309], ["S", "2i", 0.3553, 0.5384, 0.1309], ["S", "2i", 0.3944, 0.0963, 0.3837], ["S", "2i", 0.3944, 0.5951, 0.3836]], "relaxed_in": "r²SCAN+rVV10", "starting_structure": "a guess, made by putting other elements into another crystal's structure, and relaxing or resizing it with learned potentials"}, "ground_state": {"method": "r²SCAN+rVV10", "program": "dft", "energy_above_hull_meV_per_atom": 0, "band_gap_eV": 0.0, "band_gap_with_spin_orbit_eV": 0.0, "magnetic_order": "none"}, "notes_on_the_results": {"notes": ["When HSE06 is made self-consistent with spin–orbit coupling, there is still no gap."]}, "run_times": {"this_property": ["HSE06 single point with band energies (26 atoms, 32 k-points, bands at 10 k-points): 1.8 min on 32 vCPUs (Intel Xeon).", "HSE06 single point (26 atoms, 32 k-points): 40 s on 32 vCPUs (Intel Xeon).", "r²SCAN+SOC single point with band energies (26 atoms, 60 k-points, with a search for the band edges over many further k-points): 4.5 min on 16 vCPUs (Intel Xeon).", "HSE06+SOC single point with band energies (26 atoms, 32 k-points, bands at 4 k-points): 25 min on 8 vCPUs (Intel Xeon).", "r²SCAN single point, 2 runs (26 atoms): 5 s (24 k-points) and 96 s (216 k-points) on 16 vCPUs.", "r²SCAN single point with band energies (26 atoms, 108 k-points, bands at 256 k-points): 35 s on 16 vCPUs (AMD EPYC).", "Together these used 6.4 vCPU-hours."]}}